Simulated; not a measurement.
{"material": "amorphous La₅₅Si₃₆Ba₉ oxide", "family": "amorphous high-κ oxides", "design": {"base": "La", "second": "Si", "second_percent": 36, "third": "Ba", "third_percent": 9, "fourth": null, "fourth_percent": 0, "nitrogen": 0}, "nominal_atomic_percent": {"Ba": 3.42, "La": 20.87, "O": 62.05, "Si": 13.66}, "method": "One cell of this glass, which learned potentials quenched from the melt and DFT then relaxed. One cell's values scatter about the glass's. Springs kept the hot anions from pairing. So fast a quench leaves more disorder than a real glass has, and the composition may really crystallise or unmix. VASP then calculated the cells in r²SCAN+rVV10 at one k-point, without spin. A cell counts as relaxed if no force is over 0.15 eV/Å. A learned potential proposes how the ions follow a strain or a field, and directions in which it slides are pinned. That can leave one cell's modulus a fifth too high. The moduli are Voigt's averages, an upper bound. Neighbours are counted within 1.32 times the cation's usual distance to its three nearest anions, and their means are over the cations. The mean bond length averages each kind of bond's median. The formation energy is from the elements' crystals and molecules, whose runs had their own cutoff and k-meshes, with no correction. The electrons' responses are plain r²SCAN's. The spectrum is of independent electrons on a finer mesh, with the empty bands raised by HSE06's shift. Tauc's line is fitted where α is 30,000 to 200,000 per cm, and no gap is given where it ends well below the cells' lowest transitions. The index is at 633 nm, from ε∞ in a finite field, with that spectrum's dispersion.", "check_against_measurements": {"summary": "Against measurements on dense films and bulk glasses of oxides and oxynitrides, this method's mean error, and its root-mean-square error in a change, were: density 1% low and 5% (45 cases); Young's modulus 18% low and 21% (29 cases); index 1% high and 3% (34 cases); dielectric constant κ 3% low and 37% (76 cases); Tauc gap 13% low and 23% (31 cases, and 1 with no value). Over amorphous materials of all sorts, they were 1% high and 2% for 50 bond lengths, and 1% high and 13% for 53 coordination numbers. No formation energy or thermal conductivity was compared.", "properties": {"density": {"bar": "met", "least_change_taken_as_resolved": "12%"}, "Young's modulus": {"bar": "missed, with an error in a change of 21% (23% among films), against a bar of 11% and 64% for predicting no change", "least_change_taken_as_resolved": "26%"}, "refractive index": {"bar": "missed, with an error in a change of 4.1% among films, against a bar of 3.5% and 19% for predicting no change", "least_change_taken_as_resolved": "7%"}, "dielectric constant κ": {"bar": "missed, with an error in a change of 37% (45% among films), against a bar of 15% and 90% for predicting no change", "least_change_taken_as_resolved": "57%"}, "Tauc gap": {"bar": "missed, with an error in a change of 23%, against a bar of 9% and 39% for predicting no change", "least_change_taken_as_resolved": "26%"}, "mean bond length": {"bar": "missed, with an error in a change of 2.7% among films, against a bar of 2% and 22% for predicting no change", "least_change_taken_as_resolved": "4%"}, "mean coordination number": {"bar": "missed, with an error in a change of 13% (15% among films), against a bar of 10% and 69% for predicting no change", "least_change_taken_as_resolved": "17%"}}}, "known_limit": "In the comparison with measurements, five of nine films with much La or Zr had a calculated κ of 1.6 to 1.8 times the measured one, though two of LaLuO₃ had a third too little. So a rise in κ that comes from adding either may not be real.", "atoms_in_the_cell": {"Ba": 3, "La": 22, "O": 64, "Si": 14}, "density_g_per_cm3": 5.021, "youngs_modulus_gpa": 71.226, "mean_coordination": 5.872, "mean_bond_length_angstrom": 2.317, "formation_energy_ev_per_atom": -3.463, "static_dielectric_constant": 15.251, "refractive_index": 1.857, "tauc_gap_ev": 5.458, "bulk_modulus_gpa": 69.072, "shear_modulus_gpa": 26.814, "electronic_dielectric_constant": 3.367, "hse06_gap_between_levels_at_gamma_ev": 5.024, "failures": [], "structure_from_the_learned_potential": {"cubic_cell_side_angstrom": 11.795, "positions_angstrom": {"Ba": [[5.645, 4.585, 10.599], [9.562, 1.318, 0.67], [9.097, 3.279, 8.737]], "La": [[0.569, 10.147, 0.918], [7.996, 0.968, 5.854], [6.01, 4.384, 6.315], [6.093, 0.529, 11.779], [2.442, 3.366, 6.995], [2.996, 8.902, 3.86], [4.533, 0.634, 5.079], [9.057, 3.979, 4.232], [6.844, 10.546, 2.806], [2.783, 6.759, 0.762], [3.345, 10.283, 10.212], [5.703, 3.04, 2.72], [0.546, 7.07, 9.914], [10.988, 7.129, 2.37], [1.11, 1.682, 3.653], [3.987, 6.844, 8.574], [1.562, 11.062, 6.556], [10.265, 9.888, 8.313], [2.849, 2.128, 11.559], [6.5, 6.775, 2.949], [5.926, 9.324, 6.867], [8.744, 9.203, 11.464]], "O": [[6.206, 2.9, 8.618], [3.702, 10.318, 5.782], [9.572, 1.378, 4.044], [11.28, 4.667, 3.174], [2.568, 6.013, 10.454], [9.521, 5.777, 5.699], [11.765, 4.428, 10.385], [6.903, 4.902, 4.106], [11.578, 11.678, 4.955], [0.011, 3.469, 7.941], [4.448, 5.232, 2.295], [8.033, 4.771, 11.252], [4.016, 4.157, 4.737], [8.032, 10.349, 9.374], [5.818, 7.099, 7.127], [10.755, 11.184, 10.737], [6.51, 11.099, 5.142], [0.964, 9.112, 8.225], [2.199, 1.255, 5.526], [11.413, 1.905, 10.132], [4.142, 4.691, 7.713], [7.587, 8.544, 4.177], [8.027, 3.418, 1.804], [1.851, 8.719, 11.194], [8.683, 9.493, 6.464], [0.27, 11.732, 8.45], [4.436, 10.804, 3.059], [11.071, 0.044, 2.388], [10.32, 8.309, 9.885], [1.374, 8.782, 5.669], [6.454, 0.31, 8.132], [6.298, 0.896, 2.25], [5.375, 9.896, 11.494], [1.325, 8.249, 2.254], [7.894, 1.144, 10.268], [4.569, 0.983, 9.855], [3.645, 11.777, 0.635], [4.97, 7.249, 11.16], [6.962, 8.217, 0.996], [10.156, 8.136, 4.658], [1.026, 3.323, 0.831], [1.954, 11.177, 2.652], [0.222, 6.367, 4.919], [2.078, 5.475, 3.373], [4.252, 1.616, 7.303], [8.334, 3.259, 6.329], [1.465, 0.114, 10.859], [4.526, 8.256, 1.737], [4.982, 2.746, 0.357], [9.069, 0.53, 7.981], [8.791, 5.932, 1.879], [1.033, 3.703, 5.039], [1.797, 6.731, 7.584], [8.018, 11.049, 0.844], [6.2, 2.253, 4.999], [3.402, 1.502, 2.796], [2.043, 2.876, 9.474], [9.268, 10.55, 4.053], [10.247, 4.026, 0.643], [10.452, 8.914, 1.18], [11.165, 7.578, 7.016], [4.272, 9.226, 8.498], [4.21, 6.854, 4.291], [0.301, 5.99, 0.555]], "Si": [[3.422, 11.746, 2.227], [5.457, 8.424, 0.377], [0.088, 0.302, 10.004], [3.702, 5.403, 3.76], [7.89, 0.124, 9.015], [0.71, 4.987, 4.161], [0.463, 3.17, 9.425], [8.884, 9.167, 4.918], [8.7, 4.616, 0.908], [10.63, 6.877, 5.646], [11.785, 4.417, 0.27], [1.011, 8.008, 7.025], [5.323, 1.539, 8.51], [10.395, 11.766, 3.854]]}}, "structure_relaxed_by_dft": {"cubic_cell_side_angstrom": 11.734, "positions_angstrom": {"Ba": [[5.586, 4.591, 10.497], [9.517, 1.327, 0.678], [9.036, 3.301, 8.722]], "La": [[0.558, 10.085, 0.916], [8.0, 0.94, 5.822], [6.003, 4.323, 6.308], [6.062, 0.554, 11.698], [2.442, 3.386, 6.963], [2.981, 8.867, 3.831], [4.522, 0.635, 5.028], [9.005, 3.946, 4.195], [6.803, 10.477, 2.766], [2.779, 6.715, 0.772], [3.311, 10.254, 10.173], [5.664, 3.04, 2.693], [0.528, 6.989, 9.881], [10.939, 7.086, 2.375], [1.092, 1.69, 3.635], [3.97, 6.836, 8.549], [1.555, 10.977, 6.499], [10.242, 9.8, 8.267], [2.826, 2.136, 11.492], [6.471, 6.748, 2.953], [5.952, 9.31, 6.886], [8.7, 9.156, 11.394]], "O": [[6.229, 2.889, 8.604], [3.668, 10.277, 5.725], [9.589, 1.413, 4.005], [11.222, 4.59, 3.134], [2.587, 5.902, 10.433], [9.393, 5.776, 5.637], [11.704, 4.392, 10.34], [6.852, 4.873, 4.087], [11.52, 11.554, 4.925], [11.719, 3.494, 7.875], [4.427, 5.222, 2.291], [7.982, 4.816, 11.173], [3.98, 4.14, 4.746], [7.976, 10.255, 9.296], [5.834, 7.093, 7.188], [10.656, 11.091, 10.659], [6.486, 11.042, 5.13], [0.97, 9.021, 8.191], [2.189, 1.248, 5.501], [11.302, 1.886, 10.053], [4.168, 4.678, 7.737], [7.515, 8.505, 4.191], [7.947, 3.414, 1.772], [1.86, 8.643, 11.12], [8.654, 9.475, 6.446], [0.298, 11.631, 8.413], [4.417, 10.748, 3.022], [11.021, 0.028, 2.343], [10.272, 8.211, 9.844], [1.363, 8.689, 5.626], [6.451, 0.312, 8.068], [6.237, 0.88, 2.238], [5.367, 9.884, 11.455], [1.32, 8.21, 2.234], [7.881, 1.122, 10.216], [4.529, 0.965, 9.766], [3.616, 11.728, 0.602], [4.948, 7.248, 11.091], [6.939, 8.189, 1.013], [10.106, 8.13, 4.631], [1.009, 3.263, 0.853], [1.936, 11.128, 2.639], [0.174, 6.321, 4.879], [2.062, 5.464, 3.359], [4.293, 1.696, 7.215], [8.303, 3.223, 6.314], [1.413, 0.124, 10.849], [4.506, 8.229, 1.752], [4.961, 2.748, 0.331], [9.074, 0.499, 7.934], [8.741, 5.916, 1.894], [1.02, 3.684, 5.035], [1.783, 6.623, 7.53], [7.978, 11.002, 0.837], [6.218, 2.236, 4.933], [3.378, 1.523, 2.761], [2.01, 2.813, 9.397], [9.18, 10.532, 4.026], [10.173, 4.0, 0.64], [10.383, 8.857, 1.193], [11.082, 7.511, 6.999], [4.234, 9.227, 8.449], [4.193, 6.837, 4.304], [0.311, 5.945, 0.569]], "Si": [[3.401, 11.7, 2.198], [5.433, 8.405, 0.389], [0.056, 0.288, 9.954], [3.683, 5.389, 3.762], [7.884, 0.105, 8.958], [0.694, 4.95, 4.134], [0.434, 3.145, 9.352], [8.826, 9.143, 4.895], [8.637, 4.618, 0.891], [10.532, 6.848, 5.615], [11.72, 4.372, 0.288], [1.004, 7.916, 6.986], [5.325, 1.543, 8.45], [10.354, 11.7, 3.813]]}}, "run_times": ["melt and quench on the learned potential PET-MAD-S 1.6 (with VASP's single points, to correct its pressure), 6 runs (97 to 103 atoms): 4,680 to 7,318 s each on 4 vCPUs (AMD EPYC).", "r²SCAN+rVV10 relaxation in VASP, 6 runs (97 to 103 atoms): 533 to 2,693 s each on 16 vCPUs (AMD EPYC, Intel Xeon).", "r²SCAN response to a field in VASP, 4 runs (97 to 103 atoms): 1,653 to 3,620 s each on 16 vCPUs (AMD EPYC, Intel Xeon).", "r²SCAN+rVV10 force constants in VASP, 4 runs (97 to 103 atoms): 641 to 1,966 s each on 16 vCPUs (AMD EPYC, Intel Xeon).", "r²SCAN+rVV10 elastic constants in VASP, 6 runs (97 to 103 atoms): 1,445 to 2,737 s each on 16 vCPUs (AMD EPYC, Intel Xeon).", "HSE06 levels in VASP, 4 runs (97 to 103 atoms): 301 to 484 s each on 16 vCPUs (AMD EPYC, Intel Xeon).", "r²SCAN optical spectrum in VASP, 4 runs (97 to 103 atoms): 998 to 1,729 s each on 16 vCPUs (AMD EPYC, Intel Xeon)."]}